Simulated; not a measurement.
{"formula": "BiInTa2O8", "space_group": "P-1", "property": "electric field gradients and quadrupole couplings", "method": {"name": "r²SCAN", "program": "dft", "known_error": "In our tests on 74 crystals, 83 quadrupole couplings of various elements lay typically 10% from the measured ones, and within 25% four times in five, though small ones can be far off."}, "notes": ["The gradients are for atoms at rest. Vzz is the tensor's principal value of largest size. A coupling is the size of eQVzz/h, for the isotope's tabulated quadrupole moment Q (Stone, IAEA, INDC(NDS)-0833, 2021, and for Bi arXiv:2503.19488). A site's number counts its element's sites in the structure's order. The gradients are calculated with harder PAW data than usual, which can change the gradients at elements other than Bi by about a tenth.", "Spin–orbit coupling is left out, which can move the gradients at and beside Bi, In and Ta. In our tests it moved some heavy elements' by next to nothing, and Bi's in Bi₂Se₃ by over half.", "The remaining notes are on the crystal's structure and ground state.", "With spin–orbit coupling a gap in r²SCAN is usually too narrow, so it needn't be nearer the real one than the gap without."], "caution": "Some of these results are doubtful; see the notes after them.", "values": {"sites": {"Bi": {"Vzz_1e21_V_per_m2": -21.5, "asymmetry": 0.95, "Vzz_axis": "towards a neighbouring O", "isotope": "209Bi", "quadrupole_coupling_size_MHz": 219, "highest_NQR_line_MHz": 33.8}, "In": {"Vzz_1e21_V_per_m2": 6.13, "asymmetry": 0.95, "isotope": "115In", "quadrupole_coupling_size_MHz": 114, "highest_NQR_line_MHz": 17.6}, "Ta1": {"Vzz_1e21_V_per_m2": 15.0, "asymmetry": 0.49, "isotope": "181Ta", "quadrupole_coupling_size_MHz": 1149, "highest_NQR_line_MHz": 240}, "Ta2": {"Vzz_1e21_V_per_m2": 8.83, "asymmetry": 0.59, "isotope": "181Ta", "quadrupole_coupling_size_MHz": 677, "highest_NQR_line_MHz": 140}, "O1": {"Vzz_1e21_V_per_m2": 5.65, "asymmetry": 0.62, "isotope": "17O", "quadrupole_coupling_size_MHz": 3.5, "highest_NQR_line_MHz": 0.984}, "O2": {"Vzz_1e21_V_per_m2": 2.83, "asymmetry": 0.59, "isotope": "17O", "quadrupole_coupling_size_MHz": 1.75, "highest_NQR_line_MHz": 0.496}, "O3": {"Vzz_1e21_V_per_m2": -2.67, "asymmetry": 0.26, "isotope": "17O", "quadrupole_coupling_size_MHz": 1.65, "highest_NQR_line_MHz": 0.489}, "O4": {"Vzz_1e21_V_per_m2": -1.88, "asymmetry": 0.56, "isotope": "17O", "quadrupole_coupling_size_MHz": 1.17, "highest_NQR_line_MHz": 0.332}, "O5": {"Vzz_1e21_V_per_m2": -3.51, "asymmetry": 0.76, "isotope": "17O", "quadrupole_coupling_size_MHz": 2.17, "highest_NQR_line_MHz": 0.597}, "O6": {"Vzz_1e21_V_per_m2": -1.93, "asymmetry": 0.28, "isotope": "17O", "quadrupole_coupling_size_MHz": 1.19, "highest_NQR_line_MHz": 0.352}, "O7": {"Vzz_1e21_V_per_m2": 1.17, "asymmetry": 0.92, "isotope": "17O", "quadrupole_coupling_size_MHz": 0.722, "highest_NQR_line_MHz": 0.193}, "O8": {"Vzz_1e21_V_per_m2": -4.2, "asymmetry": 0.5, "isotope": "17O", "quadrupole_coupling_size_MHz": 2.6, "highest_NQR_line_MHz": 0.746}}}, "structure": {"cell": {"a": 5.368, "b": 7.643, "c": 7.599, "alpha": 79.32, "beta": 91.86, "gamma": 88.59}, "sites": [["Bi", "2i", 0.2523, 0.3693, 0.3799], ["In", "2i", 0.2814, 0.8666, 0.3183], ["Ta", "2i", 0.2212, 0.3196, 0.8458], ["Ta", "2i", 0.2481, 0.8255, 0.8209], ["O", "2i", 0.0687, 0.1037, 0.301], ["O", "2i", 0.0089, 0.3153, 0.6123], ["O", "2i", 0.0886, 0.8008, 0.0625], ["O", "2i", 0.1354, 0.5643, 0.8286], ["O", "2i", 0.3682, 0.0595, 0.8218], ["O", "2i", 0.4306, 0.2917, 0.057], ["O", "2i", 0.5241, 0.6254, 0.3348], ["O", "2i", 0.4109, 0.8213, 0.5941]], "relaxed_in": "r²SCAN", "starting_structure": "a calculated one from the Materials Project"}, "ground_state": {"method": "r²SCAN", "program": "dft", "energy_above_hull_meV_per_atom": 29, "magnetic_order": "none"}, "notes_on_the_results": {"notes": ["By Löwdin's projections, Bi's p orbital along the axis of Vzz holds 0.52 electrons, and the two across it 0.49 each on average. These counts move charge from anions to cations, so they compare only between sites with like neighbours, and to about 0.03 electron. In our tests an imbalance of under 0.2 electron followed the gradient poorly.", "Where the asymmetry is near 1, Vzz's sign and axis say little.", "The remaining notes are on the crystal's structure and ground state.", "The crystal's relaxation moved far from the starting structure.", "Without spin–orbit coupling, a wide gap in r²SCAN of an oxide of Bi is typically within about 10% of the measured edge of absorption."]}, "run_times": {"this_property": ["r²SCAN single point with electric field gradients (24 atoms, 128 k-points, 800 eV cutoff): 58 s on 16 vCPUs (AMD EPYC).", "r²SCAN single point (24 atoms, 128 k-points): 24 s on 16 vCPUs (AMD EPYC).", "Together these used 22 vCPU-minutes."]}}